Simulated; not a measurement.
{"formula": "C8H6Cl2CuN2", "space_group": "C2/m", "property": "refractive index and optical absorption", "method": {"name": "r²SCAN+rVV10 by independent particles, moved to HSE06's gap, without excitons, local fields, phonons or spin–orbit coupling", "program": "dft", "known_error": "We have no test on magnets, and in our tests on 54 other crystals with direct gaps over 1.2 eV, it missed the refractive index measured below the gap by 3% on average."}, "notes": ["In a magnet one shift for all transitions is crude, and those within an ion's own shell, which colour many such crystals, are missing. Local fields would lower the index and the absorption most for light polarised perpendicular to its chains.", "The onsets share the error of HSE06's gap. In our tests on 44 magnetic insulators of 3d metals, HSE06 missed the measured gap, mostly an edge of absorption, by 0.7 eV on average, and was usually too wide.", "The remaining notes are on the crystal's structure and ground state.", "r²SCAN binds monovalent Cu in halides too weakly against divalent Cu and the metal, by 0.3 to 0.5 eV for each Cu atom in our tests against measurement. So it makes the real CuCl, CuBr and CuI unstable, and halides with less Cu too stable.", "Without a U, the gap in r²SCAN+rVV10 of a compound with moments on an open d shell can be several times too narrow.", "r²SCAN+rVV10 can choose the wrong magnetic order, or give one to a crystal that really has none."], "values": {"refractive_index_at_long_wavelengths": 1.95, "electronic_permittivity": 3.82, "refractive_index_at_589_nm": 2.04, "refractive_index_at_589_nm_by_polarisation": {"at 30° from a": 1.8, "along b": 2.09, "at 47° from c": 2.21}, "birefringence_at_long_wavelengths": 0.369, "birefringence_at_589_nm": 0.414, "abbe_number": 11, "onset_of_direct_absorption_at_1_per_μm_eV": 2.89, "onset_above_band_gap_eV": 0.1, "onset_of_direct_absorption_at_10_per_μm_eV": 2.91, "direct_absorption_at_589_nm_per_μm": 0, "efficiency_of_an_ideal_solar_cell_0.5_μm_thick_by_direct_absorption_percent": 3.7}, "structure": {"cell": {"a": 12.676, "b": 6.903, "c": 9.74, "beta": 106.98}, "sites": [["Cu", "4i", 0.0436, 0, 0.3444], ["C", "8j", 0.0241, 0.3961, 0.7785], ["C", "8j", 0.0896, 0.2974, 0.8993], ["C", "8j", 0.1097, 0.3981, 0.4388], ["C", "8j", 0.151, 0.3982, 0.0167], ["N", "8j", 0.0423, 0.2969, 0.3351], ["H", "8j", 0.0878, 0.1408, 0.9001], ["H", "8j", 0.1643, 0.3211, 0.5285], ["H", "8j", 0.1981, 0.3203, 0.1113], ["Cl", "4i", 0.1314, 0, 0.6287], ["Cl", "4i", 0.1843, 0, 0.2479]], "relaxed_in": "r²SCAN+rVV10", "starting_structure": "a measured one from the Crystallography Open Database"}, "ground_state": {"method": "r²SCAN+rVV10", "program": "dft", "energy_above_hull_meV_per_atom": 249, "magnetic_order": "antiferromagnetic"}, "notes_on_the_results": {"notes": ["Every transition is moved up by 1.42 eV, which makes the least direct gap 2.89 eV, as in HSE06. The band gap in HSE06 is 2.79 eV, and without phonons nothing is absorbed between the two.", "The transition across r²SCAN+rVV10's least direct gap is forbidden or nearly so: its Kane energy 2|p|²/m is under 0.01 eV. The first transition at that point whose mean Kane energy is 1 eV or more lies 1.76 eV higher. But absorption is strong just above that gap, so the transition across the least direct gap doesn't describe the edge.", "Some polarisation reaches 1 per μm at 2.89 eV, and each has done so by 3.20 eV. But they don't all reach it at once until 3.44 eV.", "Up to 10 eV, the mean ε₂, smoothed, has 5 peaks, of which the lowest in energy and the most prominent are 4.4 at 4.6 eV, 4.3 at 5.2 eV, 3.4 at 6.0 eV and 3.4 at 6.8 eV.", "Sunlight (AM1.5G) offers 3.2 mA/cm² above the band gap of 2.79 eV, of which a film 500 nm thick on a mirror, with no reflection at its front, absorbs 1.6 by direct transitions. With only the radiative loss of a perfect absorber with that gap, a film's efficiency would be 3.7%."]}, "run_times": {"this_property": ["HSE06 single point with band energies (76 atoms, 12 k-points, bands at 9 k-points, spin-polarised): 2.2 min on 32 vCPUs (AMD EPYC).", "r²SCAN+rVV10 single point with independent-particle optics, 2 runs (76 atoms, 60 k-points, spin-polarised): 2.6 min (1 k-point for the optics, 92 empty bands) and 92 min (191 empty bands) on 16 vCPUs (AMD EPYC).", "Together these used 26 vCPU-hours."]}}